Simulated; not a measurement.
{"formula": "Fe5Ge3O12", "space_group": "Fdd2", "property": "electric field gradients and quadrupole couplings", "method": {"name": "r²SCAN+U (U = 2.5 eV on Fe)", "program": "dft", "known_error": "In our tests on 74 crystals, none a known magnet or with a U, 83 quadrupole couplings lay typically 10% from the measured ones, but small ones can be far off, and in four salts with nearly degenerate d orbitals Fe's Mössbauer splittings were mostly 1.6 to 3 times too large."}, "notes": ["The gradients are for atoms at rest. Vzz is the tensor's principal value of largest size. A coupling is the size of eQVzz/h, for the isotope's tabulated quadrupole moment Q (Stone, IAEA, INDC(NDS)-0833, 2021). A site's number counts its element's sites in the structure's order.", "The gradients are those of the magnetic state, whose order, uneven filling of the orbitals or slight distortion can give a site a gradient or an asymmetry that the structure's symmetry forbids. Where it makes a site's atoms differ, the largest is given. An NQR line leaves out the hyperfine field of that order, which would split it.", "The remaining notes are on the crystal's structure and ground state.", "In our tests on oxides, the gap in r²SCAN with a U missed measured ones by 0.5 eV on average, and was about as often too wide as too narrow.", "r²SCAN+U can choose the wrong magnetic order, or give one to a crystal that really has none.", "With a U, an order of the d orbitals can distort a crystal far more than it really does."], "caution": "Some of these results are doubtful; see the notes after them.", "values": {"sites": {"Fe1": {"Vzz_1e21_V_per_m2": 16.4, "asymmetry": 0.25}, "Fe2": {"Vzz_1e21_V_per_m2": 18.6, "asymmetry": 0.35}, "Fe3": {"Vzz_1e21_V_per_m2": 17.0, "asymmetry": 0.63}, "Fe4": {"Vzz_1e21_V_per_m2": -1.92, "asymmetry": 0.88}, "Ge1": {"Vzz_1e21_V_per_m2": 7.33, "asymmetry": 0.1, "isotope": "73Ge", "quadrupole_coupling_size_MHz": 34.7, "highest_NQR_line_MHz": 5.78}, "Ge2": {"Vzz_1e21_V_per_m2": -8.01, "asymmetry": 0.49, "isotope": "73Ge", "quadrupole_coupling_size_MHz": 38.0, "highest_NQR_line_MHz": 6.2}, "O1": {"Vzz_1e21_V_per_m2": 9.41, "asymmetry": 0.6, "Vzz_axis": "towards a neighbouring Ge", "isotope": "17O", "quadrupole_coupling_size_MHz": 5.82, "highest_NQR_line_MHz": 1.65}, "O2": {"Vzz_1e21_V_per_m2": 10.5, "asymmetry": 0.31, "Vzz_axis": "towards a neighbouring Ge", "isotope": "17O", "quadrupole_coupling_size_MHz": 6.53, "highest_NQR_line_MHz": 1.92}, "O3": {"Vzz_1e21_V_per_m2": 5.51, "asymmetry": 0.29, "Vzz_axis": "towards a neighbouring Ge", "isotope": "17O", "quadrupole_coupling_size_MHz": 3.41, "highest_NQR_line_MHz": 1.01}, "O4": {"Vzz_1e21_V_per_m2": 9.17, "asymmetry": 0.59, "Vzz_axis": "towards a neighbouring Ge", "isotope": "17O", "quadrupole_coupling_size_MHz": 5.68, "highest_NQR_line_MHz": 1.61}, "O5": {"Vzz_1e21_V_per_m2": 5.56, "asymmetry": 0.24, "Vzz_axis": "towards a neighbouring Ge", "isotope": "17O", "quadrupole_coupling_size_MHz": 3.44, "highest_NQR_line_MHz": 1.02}, "O6": {"Vzz_1e21_V_per_m2": 10.7, "asymmetry": 0.4, "Vzz_axis": "towards a neighbouring Ge", "isotope": "17O", "quadrupole_coupling_size_MHz": 6.65, "highest_NQR_line_MHz": 1.94}}}, "structure": {"cell": {"a": 9.724, "b": 9.753, "c": 18.87}, "sites": [["Fe", "8a", 0, 0, 0], ["Fe", "8a", 0, 0, 0.2665], ["Fe", "8a", 0, 0, 0.5437], ["Fe", "16b", 0.0051, 0.2554, 0.146], ["Ge", "8a", 0, 0, 0.7705], ["Ge", "16b", 0.0459, 0.2018, 0.3962], ["O", "16b", 0.0776, 0.3613, 0.2266], ["O", "16b", 0.1016, 0.3656, 0.4187], ["O", "16b", 0.1093, 0.3748, 0.5754], ["O", "16b", 0.1126, 0.326, 0.0664], ["O", "16b", 0.1222, 0.1038, 0.4666], ["O", "16b", 0.1216, 0.3456, 0.8768]], "relaxed_in": "r²SCAN+U (U = 2.5 eV on Fe)", "starting_structure": "a calculated one from the Materials Project"}, "ground_state": {"method": "r²SCAN+U", "program": "dft", "energy_above_hull_meV_per_atom": 29, "magnetic_order": "antiferromagnetic", "kind_of_order_is_decided_in_this_method": false}, "notes_on_the_results": {"notes": ["By Löwdin's projections, O1's p orbital along the axis of Vzz holds 1.58 electrons, and the two across it 1.80 each on average; O2's p orbital along the axis of Vzz holds 1.56 electrons, and the two across it 1.81 each on average; O6's p orbital along the axis of Vzz holds 1.56 electrons, and the two across it 1.80 each on average. These counts move charge from anions to cations, so they compare only between sites with like neighbours, and to about 0.03 electron. In our tests such counts followed large changes of a gradient, but not always those of about 10%.", "Where the asymmetry is near 1, Vzz's sign and axis say little.", "The remaining notes are on the crystal's structure and ground state.", "The crystal's relaxation began in space group I-42d with 40 atoms in the primitive cell, and didn't keep that symmetry.", "The magnetic order is undecided, since the lowest states are too close to rank with confidence.", "The electrons with a U may settle in several states, and this is the lowest that a search found in this cell."]}, "run_times": {"this_property": ["r²SCAN+U single point with electric field gradients (40 atoms, 96 k-points, spin-polarised): 2.4 min on 16 vCPUs (AMD EPYC).", "r²SCAN+U single point (40 atoms, 96 k-points, spin-polarised): 3.8 min on 16 vCPUs (AMD EPYC).", "Together these used 99 vCPU-minutes."]}}